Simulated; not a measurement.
{"formula": "Ba2TiIrO6", "space_group": "Fm-3m", "property": "optical response and colour of a metal", "method": {"name": "r²SCAN", "program": "dft", "known_error": "In our tests on 21 metals, its reflectance near 633 nm missed the measured one by 4 percentage points in the median, but by 19 to 28 in copper, TiN and AuAl₂, and in an earlier test by 38 in VN."}, "notes": ["The spectrum is that of independent particles, without local fields or spin–orbit coupling. The free electrons' damping isn't calculated, but taken as 0.1 eV. The transitions between bands are smeared by 0.1 eV, and their lifetimes, which would smooth peaks and dips, are left out.", "A reflectance is a flat surface's at normal incidence, and the colour is that of its mirror reflection in daylight. They and ε are means over polarisations. The film is free-standing and has that mean ε, and the sunlight is AM1.5G. The sphere is far smaller than the wavelength, and a value for a range is a mean over photon energy. The dip is the lowest clear local minimum from 390 to 750 nm, and its place is only rough.", "These are the figures of the magnetic order that is given, and can change much with that order. The plasma energy and colour can be far off if the moments are false.", "The lowest plasmon is taken as the first energy at which ε₁ rises through zero with an ε₂ under 2, or under 5 if that zero is sharp. The strongest peak of energy loss can lie far higher.", "The remaining notes are on the crystal's structure and ground state.", "Without a U, r²SCAN can turn an insulating oxide or halide with moments into a metal.", "The magnetic orders were compared without spin–orbit coupling, which is strong on Ir, and can change which is lowest.", "r²SCAN can give a metal moments that are too large, or that the real one lacks, and can choose the wrong order."], "caution": "The crystal's structure or ground state is in some doubt; see the notes after the results.", "values": {"unscreened_plasma_energy_of_free_electrons_eV": 2.16, "lowest_plasmon_eV": 0.88, "interband_onset_eV": null, "width_of_clear_window_above_plasmon_eV": 1.22, "reflectance_percent": {"450 nm": 34, "550 nm": 33, "633 nm": 24, "650 nm": 23}, "permittivity_at_633_nm": {"ε1": 8.4, "ε2": 0.19}, "dip_in_reflectance": {"wavelength_nm": 490, "reflectance_percent": 26}, "interband_ε2": {"0.5 eV": 1.0, "0.75 eV": 0.22, "1 eV": 0.07, "1.25 eV": 0.02, "1.5 eV": 0.01, "2 eV": 0.18, "3 eV": 5.9, "5 eV": 5.6}, "colour_CIELAB": {"L*": 61, "a*": -3, "b*": -3, "C*": 5}, "sunlight_absorbed_by_an_opaque_piece_percent": 75, "daylight_through_a_10_nm_film_percent": 59, "absorption_of_a_small_sphere_in_water_um2_per_um3": {"400 to 700 nm": 11, "700 to 1350 nm": 0.82}, "mean_interband_ε2_from_800_to_2500_nm": 0.17}, "structure": {"cell": {"a": 8.003}, "sites": [["Ba", "8c", 0.25, 0.25, 0.25], ["Ti", "4a", 0, 0, 0], ["Ir", "4b", 0.5, 0.5, 0.5], ["O", "24e", 0.2475, 0, 0]], "relaxed_in": "r²SCAN", "starting_structure": "a calculated one from the Alexandria database"}, "ground_state": {"method": "r²SCAN", "program": "dft", "energy_above_hull_meV_per_atom": 10, "magnetic_order": "ferromagnetic"}, "notes_on_the_results": {"notes": ["With the transitions between bands, the lowest plasmon lies at 0.88 eV, where the mean ε₁ rises through zero and ε₂, with the free electrons' part, is 0.78.", "Up to 8 eV, the mean ε₂ of the transitions between bands has local peaks of 9.5 at 2.8 eV, 5.8 at 4.9 eV and 5.5 at 6.3 eV. It is already over 1 at 0.3 eV, the lowest energy that is looked at, so no onset is given. But it falls under 1 higher up. Counting only energies below 5 eV, it stays there longest from 0.51 eV, and that stretch ends at 2.10 eV. It stays under 1 from the plasmon up to 2.10 eV, which is a clear window of 1.22 eV.", "Between 0.5 and 5 eV, a small sphere of it in water absorbs with its most prominent peak at 0.73 eV, where its cross-section for each volume is 54 μm² per μm³ and ε is −3.4 + 1.4i. The sphere's plasmon needs ε₁ near −3.5 and a small ε₂.", "The remaining notes are on the crystal's structure and ground state.", "The Ir ions lie on a symmetry axis and, by a rough count from the net moment, may have their d level partly filled. Uniform strains that split it led to no clearly lower state, but no run started from a Jahn–Teller distortion that alternates from ion to ion. So r²SCAN could have missed a gap that needs such a distortion, or an order of the orbitals or charges.", "Spin–orbit coupling takes the ground state's largest spin moment from 0.44 to 0.13 μB."]}, "run_times": {"this_property": ["r²SCAN single point with independent-particle optics (10 atoms, 1,024 k-points, 104 bands, k·p interpolation between the k-points, spin-polarised): 59 s on 4 vCPUs (AMD EPYC)."]}}